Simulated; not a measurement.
{"formula": "Eu2AgGa7", "space_group": "P-4m2", "property": "magnetic ground state among collinear orders", "method": {"name": "r²SCAN", "program": "dft", "known_error": "On compounds whose moments are Eu's in our tests, it told rightly whether a magnet has a net moment or is an antiferromagnet in 40 of 65, gave a net moment to 25 of the 51 antiferromagnets, and gave moments to all 6 that have no magnetic order. Its competing phases and elements may have used any of our builds. Put on one zero, their energies agreed within 0.13 meV per atom in nine of ten, but about one magnetic run in fifty ended in another state."}, "notes": ["The moments are spins alone, and a site's is that within a sphere whose radius is about 0.4 of its atom's shortest bond.", "r²SCAN puts Eu's filled 4f levels too high, which narrows the gap of a compound of divalent Eu or closes it, and its volume can be 5% too small.", "r²SCAN can choose the wrong magnetic order in a metal."], "caution": "Some of these results are doubtful; see the notes after them.", "values": {"magnetic_order": "antiferromagnetic", "kind_of_order_is_decided_in_this_method": false, "net_moment_μB_per_formula_unit": 0.0, "site_moments_μB": {"Eu": [6.83, -6.83]}, "list_of_orders": [{"order": "the ground state's order (spins opposed in none of the Eu–Eu pairs at 4.33 Å, half at 6.12 Å and all at 6.27 Å)", "energy_meV_per_magnetic_atom": -0.5}, {"order": "parallel spins", "energy_meV_per_magnetic_atom": 0}, {"order": "spins opposed in all of the Eu–Eu pairs at 4.33 Å, 1/4 at 6.12 Å and half at 6.27 Å", "energy_meV_per_magnetic_atom": 0.1}, {"order": "spins opposed in none of the Eu–Eu pairs at 4.33 Å, none at 6.12 Å and all at 6.27 Å", "energy_meV_per_magnetic_atom": 0.7}]}, "structure": {"cell": {"a": 4.329, "c": 10.766}, "sites": [["Eu", "2g", 0, 0.5, 0.2541], ["Ag", "1a", 0, 0, 0], ["Ga", "1b", 0.5, 0.5, 0], ["Ga", "1c", 0.5, 0.5, 0.5], ["Ga", "1d", 0, 0, 0.5], ["Ga", "2g", 0, 0.5, 0.6344], ["Ga", "2g", 0, 0.5, 0.8646]], "relaxed_in": "r²SCAN", "starting_structure": "a calculated one from the Materials Project"}, "ground_state": {"method": "r²SCAN", "program": "dft", "energy_above_hull_meV_per_atom": 0}, "notes_on_the_results": {"notes": ["By their coarse meshes of k-points, the list's energies can be several meV off.", "The magnetic order is undecided, since the lowest states are too close to rank with confidence. One of them has a net moment of 13.8 μB per formula unit, and the values are for another. Spins are parallel out to 4.33 Å, and opposed in half of the Eu–Eu pairs at 6.12 Å and in all at 6.27 Å. The spins form alternating (001) layers, 5.3 to 5.5 Å apart.", "This is the lowest state found from eight collinear starts. The list's distances and energies, per Eu, are from rougher runs with fewer k-points, on the structure relaxed from parallel spins. With the full k-points, and relaxed only where that promised a gain, this state lies 1.6 meV per Eu below parallel spins. Relaxing this order promised next to no gain, so its structure is the one to which the parallel start relaxed. The list leaves out further states, from +1.5 up."]}}